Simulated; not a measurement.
{"material": "amorphous Ga₂O₃", "defect": "Mg in place of Ga", "method": "These results are calculated by density functional theory, in the hybrid HSE06 unless a key names another functional. The film is modelled by 6 periodic cells, with no surface, which were chosen from 8 for a low energy and a wide gap. First the learned potential PET-MAD-S 1.6 quenched them from the melt at about 50 K/ps, with springs to keep hot anions from pairing. r²SCAN then aged each by keeping whichever of over 100 local disturbances lowered it, and r²SCAN+rVV10 relaxed it to zero stress. Plain r²SCAN then relaxed its atoms once more. Each site is a random Ga atom of a cell. The film only relaxes about the defect, and isn't melted or annealed with it, so an impurity that was there during growth may be bonded otherwise. Our plane-wave PAW DFT code relaxed each charge at fixed volume and spin, first in r²SCAN (500 eV) from distorted starts and from the neighbouring charges' structures, and then in HSE06 (450 eV) from the best of those, at the k-point (¼, ¼, ¼), with Γ too for the band edges. Spin–orbit coupling and zero-point motion are left out. Charged cells have Kumagai and Oba's correction, and vertical levels that of Gake et al., both in our own code, with the film's dielectric constants from perturbation theory in r²SCAN, at Γ in one to three of its cells.", "known_error": "In our tests, mostly on vacancies, H and main-group guests in oxides and nitrides, a site's thermodynamic level in HSE06 moved by 0.05 eV in VASP at the same structures (root mean square), by 0.2 in a cell four times as large, and by 0.2 with 60% more starts, which moved a mean of six sites by 0.1. Most hardly moved, and a few by 1 eV or more. Those starts moved HSE06's vertical levels by 0.4 eV, and formation energies in both HSE06 and r²SCAN by 0.2, apart from two sites in Si₃N₄. Where we compared them, HSE06's gaps of such cells lay from about 1.5 eV under measured ones (SiO₂ and AlN) to about 1 over (Nb₂O₅), so whether a level near an edge is in a real film's gap isn't settled.", "check_against_measurements": "In HSE06, eleven vertical levels in amorphous oxides were 0.9 eV from measured absorption, photoemission and detrapping energies (root mean square), which misses our bar of 0.6, though an absorption also has the attraction that these leave out. The error in a change was 1.2 eV, against 2.1 for predicting none. HSE06's thermodynamic levels in two silicate glasses failed against redox potentials in melts: under 80% of pairs were in order, and changes were worse than predicting none. A melt compensates each charge and these cells don't, and the errors follow the defect's charge, by about 1 eV for each unit.", "definitions": "A level is the Fermi level at which two relaxed charges are equal in energy, whatever barrier lies between them. A vertical level keeps the atoms of its first charge, and has no attraction between electron and hole. Each method's edges are its own highest filled and lowest empty levels of the same cell with nothing added. They can be tail states, and they and the film's own traps can lie on the miscoordinated atoms that a fast quench leaves. U is the level at which a charge gains an electron less that at which it loses one. It is given only at sites where every carrier is on or beside the defect, and the spin on the Mg changes in both steps with no bond between anions made or broken, so its mean needn't be the difference of the mean levels. A carrier counts as spread if under about half of it lies in a sphere of 15 atoms' volume. So small a cell can't hold a shallow, hydrogen-like state. A state with no unpaired electron is spin-restricted. Each method has its own state of each charge, which is the lowest that it found, except that one with a spread carrier has to be 0.7 eV lower to count, and one with a carrier trapped elsewhere 0.5 eV. Charges that weren't tried can be lower, as the film itself can trap further carriers. A bond is any contact within 0.45 Å of the covalent radii's sum that no third atom bridges at over 80°. Formation energies have the Fermi level at the method's own valence edge, and exchange atoms with hcp Mg and α-Ga. They leave out what the glass itself gained, where undoing the defect shows a gain. If the Mg held all the change, its formal valence would be the charge plus 3. An atom's spin or share is that in its Voronoi cell.", "charges_tried": ["0", "−1"], "site": "3 of 6", "place_angstrom": [1.15, 9.05, 5.66], "bonds_of_the_Ga_that_was_there_in_r2scan": "O at 1.79, O at 1.84, O at 1.84, O at 1.88 Å", "the_host_cells_atoms_by_number_of_bonds_in_r2scan": {"Ga": {"4": 22, "5": 18, "6": 2}, "O": {"2": 3, "3": 56, "4": 4}}, "structure_before_relaxing_made_from_the_r2scan_host": {"lattice_angstrom": [[10.806, -0.07, -0.035], [-0.07, 10.583, -0.112], [-0.035, -0.112, 10.745]], "positions_angstrom": {"Ga1": [9.25, 9.66, 7.67], "Ga2": [9.23, 6.94, 7.1], "Ga3": [9.33, 4.71, 9.43], "Ga4": [7.07, 9.95, 10.01], "Ga5": [5.19, 6.93, 9.35], "Ga6": [2.98, 9.05, 2.95], "Ga7": [3.52, 6.32, 3.69], "Ga8": [4.7, 2.98, 5.58], "Ga9": [5.3, 7.41, 1.64], "Ga10": [4.58, 8.32, 5.96], "Ga11": [6.98, 2.64, 0.25], "Ga12": [6.96, 1.22, 7.16], "Ga13": [1.47, 4.55, 2.58], "Ga14": [0.19, 9.32, 2.29], "Ga15": [6.44, 6.15, 4.71], "Ga16": [2.56, 6.43, 0.53], "Ga17": [10.35, 1.29, 6.19], "Ga18": [8.07, 5.56, 0.99], "Ga19": [10.37, 1.89, 3.12], "Ga20": [6.03, 4.12, 8.46], "Ga21": [1.74, 10.31, -0.12], "Ga22": [2.32, 7.9, 8.3], "Ga23": [1.24, 3.4, 8.19], "Ga24": [3.61, 5.46, 6.91], "Ga25": [7.68, 8.98, 5.11], "Ga26": [8.5, 3.92, 6.48], "Ga27": [1.06, 5.81, 5.72], "Ga28": [9.66, 6.29, 3.71], "Ga29": [7.96, 0.65, 2.39], "Ga30": [4.7, 3.48, 2.39], "Ga31": [4.65, 10.1, 8.8], "Ga32": [5.39, 0.29, 4.36], "Ga33": [8.11, 8.37, 2.28], "Ga34": [7.47, 3.68, 3.42], "Ga35": [2.36, 1.11, 4.75], "Ga36": [2.24, 0.47, 7.78], "Ga37": [9.81, 0.41, 0.25], "Ga38": [1.0, 3.13, 0.18], "Ga39": [4.85, 0.37, 1.41], "Ga40": [10.54, 7.56, 10.1], "Ga41": [3.93, 2.06, 10.05], "O42": [7.3, 3.02, 7.6], "O43": [4.03, 2.16, 1.29], "O44": [7.8, 7.31, 4.15], "O45": [8.97, 5.25, 7.72], "O46": [2.43, 10.4, 5.97], "O47": [5.88, 9.41, 5.22], "O48": [7.6, 4.71, 5.08], "O49": [1.52, 7.55, 6.65], "O50": [6.42, -0.01, 8.35], "O51": [4.71, 4.01, 7.12], "O52": [0.65, 1.14, 10.65], "O53": [0.64, 2.98, 2.08], "O54": [6.47, 5.82, 8.82], "O55": [2.88, 5.59, 5.24], "O56": [3.67, 0.01, 10.57], "O57": [6.49, 3.72, 1.75], "O58": [2.41, 3.07, 9.69], "O59": [0.94, 1.73, 7.51], "O60": [1.57, 7.26, 9.98], "O61": [0.52, 1.32, 4.57], "O62": [8.13, 8.39, 6.76], "O63": [10.63, 9.95, 6.46], "O64": [3.3, 4.61, 2.74], "O65": [6.13, 0.89, 2.8], "O66": [9.85, 7.72, 2.46], "O67": [3.65, 0.28, 3.68], "O68": [5.66, 8.67, 9.78], "O69": [8.1, 9.8, 3.56], "O70": [9.49, 6.14, 10.61], "O71": [8.54, 1.73, 0.84], "O72": [4.73, 9.13, 1.98], "O73": [5.32, 6.62, 6.1], "O74": [4.41, 6.54, 0.26], "O75": [7.93, 4.1, 10.45], "O76": [6.15, 0.88, 0.12], "O77": [3.61, 6.48, 8.43], "O78": [10.01, 7.96, 8.4], "O79": [10.68, 3.52, 9.43], "O80": [7.88, 9.71, 0.99], "O81": [1.64, 4.89, 7.27], "O82": [8.57, 0.55, 6.6], "O83": [5.33, 6.34, 3.2], "O84": [2.98, 2.71, 5.21], "O85": [10.66, 9.24, 0.26], "O86": [1.43, 5.0, 0.78], "O87": [1.9, 9.82, 1.63], "O88": [10.09, 0.29, 2.22], "O89": [3.86, 1.15, 8.33], "O90": [1.13, 9.03, 3.87], "O91": [0.55, 5.44, 3.86], "O92": [7.11, 7.12, 1.27], "O93": [5.56, 3.56, 4.05], "O94": [5.72, 1.45, 5.79], "O95": [3.53, 8.1, 4.49], "O96": [8.68, 5.05, 2.66], "O97": [2.68, 7.2, 2.23], "O98": [8.57, 2.17, 3.53], "O99": [9.99, 3.09, 6.06], "O100": [3.92, 8.87, 7.59], "O101": [8.78, 10.36, 9.31], "O102": [1.69, 9.66, 8.81], "O103": [5.48, 3.07, 9.85], "O104": [10.1, 6.5, 5.55], "Mg105": [1.15, 9.05, 5.66]}}, "gap_in_hse06_ev": 3.79, "gap_in_r2scan_ev": 2.62, "levels": [{"charges": "0/−1", "above_valence_edge_in_hse06_ev": 1.04, "below_conduction_edge_in_hse06_ev": 2.75, "above_valence_edge_in_r2scan_ev": 0.28, "notes_on_hse06": ["Here the spin changes on the atoms beside the Mg, and hardly on the Mg itself."]}], "vertical_levels": [{"from_charge": "0", "to_charge": "−1", "above_valence_edge_in_hse06_ev": 3.11, "below_conduction_edge_in_hse06_ev": 0.68}], "states_in_hse06": [{"charge": "0", "unpaired_electrons": 1, "carriers": "on or beside the defect", "lowest_of_the_charges_tried_at_fermi_levels": "below 1.04 eV", "formation_energy_in_r2scan_ev": 0.74, "bonds_of_the_added_Mg": "O at 1.89, O at 1.92, O at 1.94, O at 1.98 Å", "atoms_with_most_spin": [{"atom": "O90", "spin": 0.89, "from_the_added_atom_angstrom": 1.9, "bonds": "Ga at 1.88, Mg at 1.92 Å"}], "other_minima": [{"uncorrected_energy_over_this_in_hse06_ev": 0.3, "unpaired_electrons": 1}], "unpaired_electrons_tried_in_either_method": [1], "starts": {"HSE06": 4, "r²SCAN": 9}, "largest_force_ev_per_angstrom": 0.016, "relaxed_positions_of_atoms_that_moved_over_0.15_angstrom": {"Ga6": [3.13, 9.05, 2.83], "Ga14": [0.07, 9.34, 2.2], "Ga25": [7.72, 9.24, 5.21], "O59": [1.05, 1.83, 7.47], "O63": [10.65, 10.09, 6.72], "O82": [8.35, 0.3, 6.39], "O84": [2.99, 2.76, 4.93], "O90": [0.4, 9.19, 4.04], "O95": [3.29, 8.19, 4.49], "O99": [9.84, 2.91, 5.96]}}, {"charge": "−1", "unpaired_electrons": 0, "lowest_of_the_charges_tried_at_fermi_levels": "above 1.04 eV", "formation_energy_in_r2scan_ev": 1.02, "correction_included_in_hse06_ev": 0.21, "bonds_of_the_added_Mg": "O at 1.87, O at 1.93, O at 1.96, O at 1.97 Å", "unpaired_electrons_tried_in_either_method": [0], "starts": {"HSE06": 1, "r²SCAN": 7}, "largest_force_ev_per_angstrom": 0.043, "relaxed_positions_of_atoms_that_moved_over_0.15_angstrom": {"Ga25": [7.75, 9.26, 5.22], "O82": [8.35, 0.34, 6.39], "O84": [2.96, 2.72, 4.98], "O99": [9.85, 2.96, 6.09]}}]}